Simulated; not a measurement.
{"series": "NH3* + F* → NH2* + HF* on Rh(111)", "what_changes": "the layer that covers the face", "about": "These values are gathered from the members' own records, and the series may have further members that aren't given here. A pair of members is compared in the methods that have both. The methods disagree on it if two put it in opposite orders, each by more than any stated margin, and it's otherwise too close to tell if one is within that margin. Signs are counted likewise. A percentage is null where the mean size is within the margin. Agreement between methods doesn't show that they're right.", "quantities": [{"quantity": "the top above the reactants, in eV", "methods_and_checks": ["Plane-wave PAW DFT. rev-vdW-DF2 made the structures and vibrations, from starts that learned potentials proposed, and r²SCAN+rVV10, optB88-vdW and RPBE are single points on those structures. optB88-vdW is close kin to rev-vdW-DF2, so their agreement shows little. RPBE has no dispersion, so it binds large fragments too weakly, to the slab and to each other. A star marks what is adsorbed. Energies are electronic, with no zero-point energy unless they say so. PET-MAD ran with D3 dispersion. A covered cell keeps its whole layer, and no barrier to getting through that is counted. Against 15 barriers of small molecules on Ru, Rh, Ir and NiAl, derived from measurements (three are those of functionals that match molecular beams, one of them RPBE), the mean absolute error was 0.41 eV (46% of the mean size) in rev-vdW-DF2, 0.50 (55%) in r²SCAN+rVV10, 0.35 (39%) in optB88-vdW and 0.16 (18%) in RPBE. On average rev-vdW-DF2 put the 7 from the gas 0.56 eV (77%) too low, the 5 splittings on the surface 0.29 eV (31%) too low and the 3 recombinations 0.28 eV (22%) too high. In rev-vdW-DF2, 29 differences between them of over 0.2 eV (0.87 on average) were 58% off, and 86% had the right sign. So rev-vdW-DF2 missed our pass mark (0.2 eV and 25%, with differences under 50% off and 85% right in sign). RPBE met it. Trends between faces are barely tested. No measured case had a halogen, a precursor or a large ligand, or was on Mo or a silicide. That check is of clean faces. Among spectators only two values were checked, water's binding among O on Ru and CO's barrier to burning among O on Rh (with 0.44 of a layer, against the measured 0.5), and the mean absolute error was 0.18 eV (20% of the mean size) in rev-vdW-DF2, 0.33 (37%) in r²SCAN+rVV10, 0.18 (21%) in optB88-vdW and 0.27 (30%) in RPBE. These are too few for a pass."], "members": [{"member": "none", "rev-vdW-DF2": 0.67, "r²SCAN+rVV10": 0.77, "optB88-vdW": 0.71, "RPBE": 0.64}, {"member": "N*, 6 in the cell, or 6.0 a nm²", "note": "Its own record lists doubts. ", "rev-vdW-DF2": 0.92, "r²SCAN+rVV10": 0.97, "optB88-vdW": 0.95, "RPBE": 0.91}, {"member": "F*, 12 in the cell, or 11.9 a nm²", "note": "Its own record lists doubts.", "r²SCAN+rVV10": 1.53, "RPBE": 1.37}]}]}